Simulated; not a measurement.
{"material": "amorphous Si₇₅Al₁₆B₉ oxynitride with 55% N", "family": "silicate glasses and oxynitrides", "design": {"base": "Si", "second": "B", "second_percent": 9, "third": "Al", "third_percent": 16, "fourth": null, "fourth_percent": 0, "nitrogen": 55}, "nominal_atomic_percent": {"Al": 6.48, "B": 3.64, "N": 32.74, "O": 26.79, "Si": 30.36}, "method": "One cell of this glass, which learned potentials quenched from the melt and DFT then relaxed. One cell's values scatter about the glass's. Springs kept the hot anions from pairing. So fast a quench leaves more disorder than a real glass has, and the composition may really crystallise or unmix. VASP then calculated the cells in r²SCAN+rVV10 at one k-point, without spin. A cell counts as relaxed if no force is over 0.15 eV/Å. A learned potential proposes how the ions follow a strain or a field, and directions in which it slides are pinned. That can leave one cell's modulus a fifth too high. The moduli are Voigt's averages, an upper bound. Neighbours are counted within 1.32 times the cation's usual distance to its three nearest anions, and their means are over the cations. The mean bond length averages each kind of bond's median. The formation energy is from the elements' crystals and molecules, whose runs had their own cutoff and k-meshes, with no correction. The electrons' responses are plain r²SCAN's. The spectrum is of independent electrons on a finer mesh, with the empty bands raised by HSE06's shift. Tauc's line is fitted where α is 30,000 to 200,000 per cm, and no gap is given where it ends well below the cells' lowest transitions. The index is at 633 nm, from ε∞ in a finite field, with that spectrum's dispersion.", "check_against_measurements": {"summary": "Against measurements on dense films and bulk glasses of oxides and oxynitrides, this method's mean error, and its root-mean-square error in a change, were: density 1% low and 5% (45 cases); Young's modulus 18% low and 21% (29 cases); index 1% high and 3% (34 cases); dielectric constant κ 3% low and 37% (76 cases); Tauc gap 13% low and 23% (31 cases, and 1 with no value). Over amorphous materials of all sorts, they were 1% high and 2% for 50 bond lengths, and 1% high and 13% for 53 coordination numbers. No formation energy or thermal conductivity was compared.", "properties": {"density": {"bar": "met", "least_change_taken_as_resolved": "12%"}, "Young's modulus": {"bar": "missed, with an error in a change of 21% (23% among films), against a bar of 11% and 64% for predicting no change", "least_change_taken_as_resolved": "26%"}, "refractive index": {"bar": "missed, with an error in a change of 4.1% among films, against a bar of 3.5% and 19% for predicting no change", "least_change_taken_as_resolved": "7%"}, "dielectric constant κ": {"bar": "missed, with an error in a change of 37% (45% among films), against a bar of 15% and 90% for predicting no change", "least_change_taken_as_resolved": "45%"}, "Tauc gap": {"bar": "missed, with an error in a change of 23%, against a bar of 9% and 39% for predicting no change", "least_change_taken_as_resolved": "26%"}, "mean bond length": {"bar": "missed, with an error in a change of 2.7% among films, against a bar of 2% and 22% for predicting no change", "least_change_taken_as_resolved": "4%"}, "mean coordination number": {"bar": "missed, with an error in a change of 13% (15% among films), against a bar of 10% and 69% for predicting no change", "least_change_taken_as_resolved": "17%"}}}, "atoms_in_the_cell": {"Al": 6, "B": 4, "N": 32, "O": 27, "Si": 30}, "density_g_per_cm3": 2.812, "youngs_modulus_gpa": 177.751, "mean_coordination": 3.975, "mean_bond_length_angstrom": 1.705, "formation_energy_ev_per_atom": -1.849, "static_dielectric_constant": 7.044, "refractive_index": 1.815, "tauc_gap_ev": 4.821, "bulk_modulus_gpa": 125.481, "shear_modulus_gpa": 70.318, "electronic_dielectric_constant": 3.221, "hse06_gap_between_levels_at_gamma_ev": 3.499, "failures": [], "structure_from_the_learned_potential": {"cubic_cell_side_angstrom": 10.46, "positions_angstrom": {"Al": [[8.141, 6.017, 4.021], [4.383, 2.799, 8.301], [7.052, 9.857, 1.379], [10.138, 5.362, 5.642], [4.008, 4.104, 0.338], [6.669, 4.169, 10.042]], "B": [[5.559, 1.0, 7.21], [6.764, 1.355, 9.59], [3.507, 7.797, 2.237], [8.234, 2.271, 0.791]], "N": [[3.085, 8.881, 3.016], [5.738, 2.878, 3.775], [3.915, 0.322, 1.169], [5.653, 9.326, 2.436], [0.18, 9.527, 0.237], [10.368, 1.97, 3.572], [7.457, 2.549, 10.121], [3.397, 6.615, 5.781], [3.318, 4.178, 4.331], [7.484, 7.675, 3.59], [1.425, 1.553, 1.013], [1.379, 7.402, 9.167], [3.469, 4.114, 7.176], [9.528, 1.757, 1.006], [5.801, 1.47, 8.513], [2.168, 2.001, 5.577], [6.403, 0.627, 6.039], [3.221, 7.852, 0.744], [0.286, 9.222, 7.871], [2.817, 9.641, 5.82], [0.218, 6.659, 1.273], [4.452, 6.732, 2.937], [9.179, 6.903, 8.772], [5.878, 5.925, 6.769], [8.32, 5.322, 5.682], [2.484, 5.194, 0.24], [10.12, 8.419, 2.93], [4.931, 8.465, 7.216], [8.273, 10.364, 2.655], [0.719, 3.917, 5.716], [3.866, 1.047, 3.89], [3.97, 6.588, 8.744]], "O": [[5.351, 8.163, 4.958], [8.316, 8.227, 0.685], [8.078, 2.001, 4.584], [0.085, 1.123, 8.978], [8.452, 0.086, 7.643], [7.462, 4.954, 2.882], [7.027, 0.227, 10.343], [5.115, 4.204, 9.295], [9.934, 5.972, 3.925], [7.476, 8.381, 6.61], [6.531, 7.469, 9.232], [4.256, 1.394, 6.799], [0.549, 4.055, 1.822], [4.914, 9.193, 9.752], [6.503, 3.305, 6.332], [3.569, 2.917, 1.908], [2.508, 9.973, 9.523], [7.86, 5.57, 10.359], [7.942, 4.454, 8.189], [7.743, 2.52, 2.125], [0.332, 6.639, 6.611], [10.346, 4.612, 9.794], [5.724, 4.099, 1.211], [3.467, 2.529, 9.938], [8.788, 9.751, 5.088], [10.255, 1.241, 6.321], [1.904, 6.37, 3.476]], "Si": [[0.163, 0.798, 0.112], [0.141, 7.489, 7.916], [7.164, 4.765, 6.685], [1.176, 9.081, 9.331], [5.768, 7.891, 3.344], [10.004, 8.285, 1.213], [10.059, 0.313, 7.63], [3.068, 1.702, 0.83], [0.361, 2.459, 1.992], [8.735, 1.429, 3.215], [6.595, 2.159, 5.173], [5.029, 7.929, 8.783], [4.101, 5.715, 7.173], [0.457, 6.865, 3.0], [6.11, 7.596, 6.369], [0.513, 2.253, 5.261], [0.827, 5.146, 0.631], [4.027, 2.765, 3.553], [3.368, 5.952, 4.121], [3.61, 9.44, 0.178], [3.756, 8.345, 5.925], [6.581, 3.706, 2.567], [9.033, 5.239, 9.126], [3.253, 0.722, 5.516], [2.757, 6.707, 9.954], [8.637, 8.998, 3.638], [4.115, 10.152, 2.784], [7.935, 7.238, 9.884], [7.729, 9.987, 6.309], [2.457, 3.682, 5.829]]}}, "structure_relaxed_by_dft": {"cubic_cell_side_angstrom": 10.442, "positions_angstrom": {"Al": [[8.131, 6.004, 4.011], [4.357, 2.775, 8.273], [7.057, 9.821, 1.367], [10.121, 5.359, 5.622], [4.005, 4.091, 0.317], [6.659, 4.156, 9.99]], "B": [[5.55, 0.983, 7.206], [6.762, 1.347, 9.569], [3.497, 7.766, 2.245], [8.213, 2.26, 0.787]], "N": [[3.134, 8.827, 3.075], [5.716, 2.864, 3.761], [3.899, 0.317, 1.187], [5.66, 9.308, 2.432], [0.177, 9.516, 0.232], [10.348, 1.975, 3.575], [7.446, 2.539, 10.1], [3.398, 6.6, 5.759], [3.314, 4.165, 4.33], [7.487, 7.668, 3.592], [1.42, 1.562, 1.014], [1.386, 7.403, 9.138], [3.453, 4.105, 7.168], [9.507, 1.759, 1.009], [5.79, 1.449, 8.502], [2.157, 1.997, 5.565], [6.392, 0.624, 6.024], [3.201, 7.844, 0.759], [0.282, 9.218, 7.848], [2.775, 9.621, 5.858], [0.221, 6.647, 1.264], [4.47, 6.692, 2.926], [9.169, 6.893, 8.758], [5.866, 5.908, 6.756], [8.308, 5.308, 5.672], [2.484, 5.18, 0.229], [10.116, 8.404, 2.93], [4.93, 8.457, 7.187], [8.264, 10.348, 2.653], [0.716, 3.915, 5.706], [3.866, 1.028, 3.908], [3.966, 6.585, 8.724]], "O": [[5.352, 8.15, 4.944], [8.297, 8.214, 0.692], [8.063, 2.013, 4.577], [0.088, 1.134, 8.966], [8.422, 0.088, 7.647], [7.419, 4.962, 2.879], [7.048, 0.214, 10.323], [5.105, 4.186, 9.249], [9.921, 5.955, 3.912], [7.48, 8.358, 6.61], [6.52, 7.457, 9.213], [4.244, 1.403, 6.786], [0.536, 4.059, 1.824], [4.903, 9.179, 9.741], [6.476, 3.302, 6.315], [3.557, 2.908, 1.91], [2.502, 9.981, 9.506], [7.845, 5.563, 10.347], [7.91, 4.439, 8.181], [7.726, 2.534, 2.125], [0.33, 6.636, 6.588], [10.325, 4.595, 9.767], [5.703, 4.092, 1.187], [3.455, 2.512, 9.911], [8.791, 9.737, 5.093], [10.217, 1.261, 6.32], [1.917, 6.356, 3.447]], "Si": [[0.161, 0.802, 0.118], [0.148, 7.489, 7.895], [7.145, 4.754, 6.668], [1.174, 9.083, 9.307], [5.77, 7.87, 3.331], [9.996, 8.272, 1.211], [10.029, 0.324, 7.622], [3.064, 1.696, 0.831], [0.358, 2.464, 1.995], [8.72, 1.434, 3.21], [6.572, 2.153, 5.158], [5.021, 7.93, 8.756], [4.093, 5.703, 7.16], [0.463, 6.852, 2.989], [6.112, 7.576, 6.36], [0.506, 2.258, 5.256], [0.828, 5.137, 0.622], [4.004, 2.745, 3.558], [3.375, 5.928, 4.111], [3.601, 9.434, 0.183], [3.746, 8.335, 5.89], [6.548, 3.707, 2.557], [9.014, 5.23, 9.105], [3.232, 0.707, 5.531], [2.755, 6.7, 9.936], [8.638, 8.993, 3.638], [4.119, 10.121, 2.801], [7.922, 7.231, 9.862], [7.713, 9.968, 6.301], [2.447, 3.678, 5.825]]}}, "run_times": ["melt and quench on the learned potential PET-MAD-S 1.6 (with VASP's single points, to correct its pressure), 6 runs (96 to 104 atoms): 4,432 to 6,061 s each on 4 vCPUs (AMD EPYC).", "r²SCAN+rVV10 relaxation in VASP, 6 runs (96 to 104 atoms): 182 to 518 s each on 16 vCPUs (AMD EPYC, Intel Xeon).", "r²SCAN response to a field in VASP, 4 runs (96 to 104 atoms): 599 to 796 s each on 16 vCPUs (AMD EPYC).", "r²SCAN+rVV10 force constants in VASP, 4 runs (96 to 104 atoms): 474 to 651 s each on 16 vCPUs (AMD EPYC).", "r²SCAN+rVV10 elastic constants in VASP, 6 runs (96 to 104 atoms): 591 to 1,126 s each on 16 vCPUs (AMD EPYC).", "HSE06 levels in VASP, 4 runs (96 to 104 atoms): 69 to 133 s each on 16 vCPUs (AMD EPYC, Intel Xeon).", "r²SCAN optical spectrum in VASP, 4 runs (96 to 104 atoms): 343 to 677 s each on 16 vCPUs (AMD EPYC)."]}